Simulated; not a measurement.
{"formula": "Sc3As2", "space_group": "Pnma", "property": "a calculation that gave no result", "of": {"calculation": "magnetocrystalline anisotropy", "settings": {"functional": "r2SCAN", "self-consistent": false}}, "method": {"name": "magnetocrystalline anisotropy, for the crystal as relaxed in r²SCAN", "program": "dft"}, "notes": ["The remaining notes are on the crystal's structure and ground state.", "A real form can lie above another if it is made at high pressure or temperature. DFT can also misrank two forms, as r²SCAN puts rutile above anatase, and hcp Co above bcc."], "caution": "The crystal's structure or ground state is in some doubt; see the notes after the results.", "structure": {"cell": {"a": 10.419, "b": 3.827, "c": 10.317}, "sites": [["Sc", "4c", 0.0474, 0.25, 0.1333], ["Sc", "4c", 0.2243, 0.25, 0.7972], ["Sc", "4c", 0.3715, 0.25, 0.0635], ["As", "4c", 0.3134, 0.25, 0.4962], ["As", "4c", 0.4864, 0.25, 0.8219]], "relaxed_in": "r²SCAN", "starting_structure": "a measured one from the Crystallography Open Database"}, "ground_state": {"method": "r²SCAN", "program": "dft", "energy_above_hull_meV_per_atom": 9, "magnetic_order": "ferromagnetic", "kind_of_order_is_decided_in_this_method": false}, "notes_on_the_results": {"notes": ["The anisotropy is not settled, since the spins' response to spin–orbit coupling could not be solved.", "The remaining notes are on the crystal's structure and ground state.", "The crystal lies 9 meV per atom above another structure of this formula, one from the Materials Project in space group Pnma too but with its atoms arranged differently.", "The magnetic order is undecided, since the lowest states are too close to rank with confidence. DFT often gives a metal weak moments that the real one lacks, so this one's may not be real."]}, "run_times": {"this_calculation": ["r²SCAN single point with force-theorem magnetic anisotropy, stopped by an error (20 atoms, 108 k-points, spin-polarised): 1.8 min on 16 vCPUs (AMD EPYC)."]}}